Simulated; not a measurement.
{"series": "on hydroxylated β-Ga₂O₃(010), with 5.8 terminal OH and 5.8 bridging OH per nm²: H₂O replaces one Et of grafted GaEt₃", "what_changes": "the number of ligands lost to the surface before", "about": "These values are gathered from the members' own records, and the series may have further members that aren't given here. A pair of members is compared in the methods that have both. The methods disagree on it if two put it in opposite orders, each by more than any stated margin, and it's otherwise too close to tell if one is within that margin. Signs are counted likewise. A percentage is null where the mean size is within the margin. Agreement between methods doesn't show that they're right.", "quantities": [{"quantity": "the barrier from the lowest earlier minimum on the surface to the saddle, in eV", "methods_and_checks": ["Plane-wave PAW DFT on slabs in the DFT code, with no zero-point terms. A learned potential proposed the structures, r²SCAN+rVV10 converged them, and any other method is a single point on those. This sort of step missed our check against measurements. Against 4 measured apparent activation energies, of silanes with silica's OH and of water with Al–CH₃, with zero-point terms added, r²SCAN+rVV10 was off by 0.27 eV on average (31% of their mean size), and too low in 2. On the same structures the error was 0.26 eV (30%) in HSE06-D3(BJ), 0.28 eV (33%) in rev-vdW-DF2, 0.48 eV (56%) in RPBE. Of 5 differences over 0.3 eV between those cases, r²SCAN+rVV10 had the right sign in 3, and was off by 0.45 eV (55%) on average. One reference was measured in supercritical CO₂, and one is our slope through two measured rates. No barrier of a metal precursor, or on a nitride, was checked. As a rough test of energies, one molecule's ligand exchanges in r²SCAN+rVV10 released this share of a whole cycle's measured heat, which includes the film's condensation: 72% for Al₂O₃. RPBE has no dispersion term, so can put a state that dispersion binds, as it does a large adsorbed molecule, far too high. The methods' agreement is therefore also counted without it."], "members": [{"member": "1", "note": "Its own record lists a doubt. It counts from the gas bound at another site.", "r²SCAN+rVV10": 1.39, "HSE06-D3(BJ)": 1.48, "rev-vdW-DF2": 1.35, "RPBE": 1.05, "ωB97M-V": 1.56}, {"member": "2", "note": "Its own record lists a doubt. It counts from the gas bound at another site.", "r²SCAN+rVV10": 1.37, "HSE06-D3(BJ)": 1.46, "rev-vdW-DF2": 1.39, "RPBE": 1.52, "ωB97M-V": 1.5}], "agreement": {"margin": 0.03, "all methods but RPBE": {"on_each_member's_sign": {"agree": 2, "disagree": 0}, "on_each_pair's_order": {"agree": 0, "disagree": 1}}, "all methods": {"on_each_member's_sign": {"agree": 2, "disagree": 0}, "on_each_pair's_order": {"agree": 0, "disagree": 1}}, "HSE06-D3(BJ) against r²SCAN+rVV10": {"on_each_member's_sign": {"agree": 2, "disagree": 0}, "on_each_pair's_order": {"agree": 0, "disagree": 0, "too_close_to_tell": 1}, "mean_difference": 0.09, "mean_absolute_difference_as_percent_of_the_mean_size": 6.5, "mean_absolute_difference_in_changes_between_members_as_percent_of_their_mean_size": null}, "rev-vdW-DF2 against r²SCAN+rVV10": {"on_each_member's_sign": {"agree": 2, "disagree": 0}, "on_each_pair's_order": {"agree": 0, "disagree": 0, "too_close_to_tell": 1}, "mean_difference": -0.01, "mean_absolute_difference_as_percent_of_the_mean_size": 2.2, "mean_absolute_difference_in_changes_between_members_as_percent_of_their_mean_size": null}, "ωB97M-V against r²SCAN+rVV10": {"on_each_member's_sign": {"agree": 2, "disagree": 0}, "on_each_pair's_order": {"agree": 0, "disagree": 0, "too_close_to_tell": 1}, "mean_difference": 0.15, "mean_absolute_difference_as_percent_of_the_mean_size": 10.9, "mean_absolute_difference_in_changes_between_members_as_percent_of_their_mean_size": null}, "RPBE against r²SCAN+rVV10": {"on_each_member's_sign": {"agree": 2, "disagree": 0}, "on_each_pair's_order": {"agree": 0, "disagree": 0, "too_close_to_tell": 1}, "mean_difference": -0.095, "mean_absolute_difference_as_percent_of_the_mean_size": 17.8, "mean_absolute_difference_in_changes_between_members_as_percent_of_their_mean_size": null}}}, {"quantity": "the largest rise on the whole way from the reactants to the products, any desorption included, in eV", "methods_and_checks": ["Plane-wave PAW DFT on slabs in the DFT code, with no zero-point terms. A learned potential proposed the structures, r²SCAN+rVV10 converged them, and any other method is a single point on those. This sort of step missed our check against measurements. Against 4 measured apparent activation energies, of silanes with silica's OH and of water with Al–CH₃, with zero-point terms added, r²SCAN+rVV10 was off by 0.27 eV on average (31% of their mean size), and too low in 2. On the same structures the error was 0.26 eV (30%) in HSE06-D3(BJ), 0.28 eV (33%) in rev-vdW-DF2, 0.48 eV (56%) in RPBE. Of 5 differences over 0.3 eV between those cases, r²SCAN+rVV10 had the right sign in 3, and was off by 0.45 eV (55%) on average. One reference was measured in supercritical CO₂, and one is our slope through two measured rates. No barrier of a metal precursor, or on a nitride, was checked. As a rough test of energies, one molecule's ligand exchanges in r²SCAN+rVV10 released this share of a whole cycle's measured heat, which includes the film's condensation: 72% for Al₂O₃. RPBE has no dispersion term, so can put a state that dispersion binds, as it does a large adsorbed molecule, far too high. The methods' agreement is therefore also counted without it."], "members": [{"member": "1", "note": "Its own record lists a doubt. It counts from the gas bound at another site.", "r²SCAN+rVV10": 1.39, "HSE06-D3(BJ)": 1.48, "rev-vdW-DF2": 1.35, "RPBE": 1.05, "ωB97M-V": 1.56}, {"member": "2", "note": "Its own record lists a doubt. It counts from the gas bound at another site.", "r²SCAN+rVV10": 1.37, "HSE06-D3(BJ)": 1.46, "rev-vdW-DF2": 1.39, "RPBE": 1.52, "ωB97M-V": 1.5}], "agreement": {"margin": 0.03, "all methods but RPBE": {"on_each_member's_sign": {"agree": 2, "disagree": 0}, "on_each_pair's_order": {"agree": 0, "disagree": 1}}, "all methods": {"on_each_member's_sign": {"agree": 2, "disagree": 0}, "on_each_pair's_order": {"agree": 0, "disagree": 1}}, "HSE06-D3(BJ) against r²SCAN+rVV10": {"on_each_member's_sign": {"agree": 2, "disagree": 0}, "on_each_pair's_order": {"agree": 0, "disagree": 0, "too_close_to_tell": 1}, "mean_difference": 0.09, "mean_absolute_difference_as_percent_of_the_mean_size": 6.5, "mean_absolute_difference_in_changes_between_members_as_percent_of_their_mean_size": null}, "rev-vdW-DF2 against r²SCAN+rVV10": {"on_each_member's_sign": {"agree": 2, "disagree": 0}, "on_each_pair's_order": {"agree": 0, "disagree": 0, "too_close_to_tell": 1}, "mean_difference": -0.01, "mean_absolute_difference_as_percent_of_the_mean_size": 2.2, "mean_absolute_difference_in_changes_between_members_as_percent_of_their_mean_size": null}, "ωB97M-V against r²SCAN+rVV10": {"on_each_member's_sign": {"agree": 2, "disagree": 0}, "on_each_pair's_order": {"agree": 0, "disagree": 0, "too_close_to_tell": 1}, "mean_difference": 0.15, "mean_absolute_difference_as_percent_of_the_mean_size": 10.9, "mean_absolute_difference_in_changes_between_members_as_percent_of_their_mean_size": null}, "RPBE against r²SCAN+rVV10": {"on_each_member's_sign": {"agree": 2, "disagree": 0}, "on_each_pair's_order": {"agree": 0, "disagree": 0, "too_close_to_tell": 1}, "mean_difference": -0.095, "mean_absolute_difference_as_percent_of_the_mean_size": 17.8, "mean_absolute_difference_in_changes_between_members_as_percent_of_their_mean_size": null}}}, {"quantity": "the saddle's energy from the gas, in eV", "methods_and_checks": ["Plane-wave PAW DFT on slabs in the DFT code, with no zero-point terms. A learned potential proposed the structures, r²SCAN+rVV10 converged them, and any other method is a single point on those. This sort of step missed our check against measurements. Against 4 measured apparent activation energies, of silanes with silica's OH and of water with Al–CH₃, with zero-point terms added, r²SCAN+rVV10 was off by 0.27 eV on average (31% of their mean size), and too low in 2. On the same structures the error was 0.26 eV (30%) in HSE06-D3(BJ), 0.28 eV (33%) in rev-vdW-DF2, 0.48 eV (56%) in RPBE. Of 5 differences over 0.3 eV between those cases, r²SCAN+rVV10 had the right sign in 3, and was off by 0.45 eV (55%) on average. One reference was measured in supercritical CO₂, and one is our slope through two measured rates. No barrier of a metal precursor, or on a nitride, was checked. As a rough test of energies, one molecule's ligand exchanges in r²SCAN+rVV10 released this share of a whole cycle's measured heat, which includes the film's condensation: 72% for Al₂O₃. RPBE has no dispersion term, so can put a state that dispersion binds, as it does a large adsorbed molecule, far too high. The methods' agreement is therefore also counted without it."], "members": [{"member": "1", "note": "Its own record lists a doubt.", "r²SCAN+rVV10": 0.46, "HSE06-D3(BJ)": 0.7, "rev-vdW-DF2": 0.63, "RPBE": 0.9, "ωB97M-V": 0.69}, {"member": "2", "note": "Its own record lists a doubt.", "r²SCAN+rVV10": 0.15, "HSE06-D3(BJ)": 0.4, "rev-vdW-DF2": 0.39, "RPBE": 1.14, "ωB97M-V": 0.37}], "agreement": {"margin": 0.03, "all methods but RPBE": {"on_each_member's_sign": {"agree": 2, "disagree": 0}, "on_each_pair's_order": {"agree": 1, "disagree": 0}}, "all methods": {"on_each_member's_sign": {"agree": 2, "disagree": 0}, "on_each_pair's_order": {"agree": 0, "disagree": 1}}, "HSE06-D3(BJ) against r²SCAN+rVV10": {"on_each_member's_sign": {"agree": 2, "disagree": 0}, "on_each_pair's_order": {"agree": 1, "disagree": 0}, "mean_difference": 0.245, "mean_absolute_difference_as_percent_of_the_mean_size": 80.3, "mean_absolute_difference_in_changes_between_members_as_percent_of_their_mean_size": 3.2}, "rev-vdW-DF2 against r²SCAN+rVV10": {"on_each_member's_sign": {"agree": 2, "disagree": 0}, "on_each_pair's_order": {"agree": 1, "disagree": 0}, "mean_difference": 0.205, "mean_absolute_difference_as_percent_of_the_mean_size": 67.2, "mean_absolute_difference_in_changes_between_members_as_percent_of_their_mean_size": 22.6}, "ωB97M-V against r²SCAN+rVV10": {"on_each_member's_sign": {"agree": 2, "disagree": 0}, "on_each_pair's_order": {"agree": 1, "disagree": 0}, "mean_difference": 0.225, "mean_absolute_difference_as_percent_of_the_mean_size": 73.8, "mean_absolute_difference_in_changes_between_members_as_percent_of_their_mean_size": 3.2}, "RPBE against r²SCAN+rVV10": {"on_each_member's_sign": {"agree": 2, "disagree": 0}, "on_each_pair's_order": {"agree": 0, "disagree": 1}, "mean_difference": 0.715, "mean_absolute_difference_as_percent_of_the_mean_size": 234.4, "mean_absolute_difference_in_changes_between_members_as_percent_of_their_mean_size": 177.4}}}, {"quantity": "the adsorption energy, in eV", "methods_and_checks": ["Plane-wave PAW DFT on slabs in the DFT code, with no zero-point terms. A learned potential proposed the structures, r²SCAN+rVV10 converged them, and any other method is a single point on those. This sort of step missed our check against measurements. Against 4 measured apparent activation energies, of silanes with silica's OH and of water with Al–CH₃, with zero-point terms added, r²SCAN+rVV10 was off by 0.27 eV on average (31% of their mean size), and too low in 2. On the same structures the error was 0.26 eV (30%) in HSE06-D3(BJ), 0.28 eV (33%) in rev-vdW-DF2, 0.48 eV (56%) in RPBE. Of 5 differences over 0.3 eV between those cases, r²SCAN+rVV10 had the right sign in 3, and was off by 0.45 eV (55%) on average. One reference was measured in supercritical CO₂, and one is our slope through two measured rates. No barrier of a metal precursor, or on a nitride, was checked. As a rough test of energies, one molecule's ligand exchanges in r²SCAN+rVV10 released this share of a whole cycle's measured heat, which includes the film's condensation: 72% for Al₂O₃. RPBE has no dispersion term, so can put a state that dispersion binds, as it does a large adsorbed molecule, far too high. The methods' agreement is therefore also counted without it."], "members": [{"member": "1", "note": "Its own record lists a doubt.", "r²SCAN+rVV10": -0.93, "HSE06-D3(BJ)": -0.77, "rev-vdW-DF2": -0.72, "RPBE": -0.15, "ωB97M-V": -0.87}, {"member": "2", "note": "Its own record lists a doubt.", "r²SCAN+rVV10": -1.21, "HSE06-D3(BJ)": -1.05, "rev-vdW-DF2": -1.0, "RPBE": -0.38, "ωB97M-V": -1.13}], "agreement": {"margin": 0.03, "all methods but RPBE": {"on_each_member's_sign": {"agree": 2, "disagree": 0}, "on_each_pair's_order": {"agree": 1, "disagree": 0}}, "all methods": {"on_each_member's_sign": {"agree": 2, "disagree": 0}, "on_each_pair's_order": {"agree": 1, "disagree": 0}}, "HSE06-D3(BJ) against r²SCAN+rVV10": {"on_each_member's_sign": {"agree": 2, "disagree": 0}, "on_each_pair's_order": {"agree": 1, "disagree": 0}, "mean_difference": 0.16, "mean_absolute_difference_as_percent_of_the_mean_size": 15.0, "mean_absolute_difference_in_changes_between_members_as_percent_of_their_mean_size": 0.0}, "rev-vdW-DF2 against r²SCAN+rVV10": {"on_each_member's_sign": {"agree": 2, "disagree": 0}, "on_each_pair's_order": {"agree": 1, "disagree": 0}, "mean_difference": 0.21, "mean_absolute_difference_as_percent_of_the_mean_size": 19.6, "mean_absolute_difference_in_changes_between_members_as_percent_of_their_mean_size": 0.0}, "ωB97M-V against r²SCAN+rVV10": {"on_each_member's_sign": {"agree": 2, "disagree": 0}, "on_each_pair's_order": {"agree": 1, "disagree": 0}, "mean_difference": 0.07, "mean_absolute_difference_as_percent_of_the_mean_size": 6.5, "mean_absolute_difference_in_changes_between_members_as_percent_of_their_mean_size": 7.1}, "RPBE against r²SCAN+rVV10": {"on_each_member's_sign": {"agree": 2, "disagree": 0}, "on_each_pair's_order": {"agree": 1, "disagree": 0}, "mean_difference": 0.805, "mean_absolute_difference_as_percent_of_the_mean_size": 75.2, "mean_absolute_difference_in_changes_between_members_as_percent_of_their_mean_size": 17.9}}}, {"quantity": "the reaction energy, in eV", "methods_and_checks": ["Plane-wave PAW DFT on slabs in the DFT code, with no zero-point terms. A learned potential proposed the structures, r²SCAN+rVV10 converged them, and any other method is a single point on those. This sort of step missed our check against measurements. Against 4 measured apparent activation energies, of silanes with silica's OH and of water with Al–CH₃, with zero-point terms added, r²SCAN+rVV10 was off by 0.27 eV on average (31% of their mean size), and too low in 2. On the same structures the error was 0.26 eV (30%) in HSE06-D3(BJ), 0.28 eV (33%) in rev-vdW-DF2, 0.48 eV (56%) in RPBE. Of 5 differences over 0.3 eV between those cases, r²SCAN+rVV10 had the right sign in 3, and was off by 0.45 eV (55%) on average. One reference was measured in supercritical CO₂, and one is our slope through two measured rates. No barrier of a metal precursor, or on a nitride, was checked. As a rough test of energies, one molecule's ligand exchanges in r²SCAN+rVV10 released this share of a whole cycle's measured heat, which includes the film's condensation: 72% for Al₂O₃. RPBE has no dispersion term, so can put a state that dispersion binds, as it does a large adsorbed molecule, far too high. The methods' agreement is therefore also counted without it."], "members": [{"member": "1", "note": "Its own record lists a doubt.", "r²SCAN+rVV10": -1.78, "HSE06-D3(BJ)": -1.62, "rev-vdW-DF2": -1.62, "RPBE": -1.89, "ωB97M-V": -1.72}, {"member": "2", "note": "Its own record lists a doubt.", "r²SCAN+rVV10": -0.87, "HSE06-D3(BJ)": -0.77, "rev-vdW-DF2": -0.74, "RPBE": -0.9, "ωB97M-V": -0.82}], "agreement": {"margin": 0.03, "all methods but RPBE": {"on_each_member's_sign": {"agree": 2, "disagree": 0}, "on_each_pair's_order": {"agree": 1, "disagree": 0}}, "all methods": {"on_each_member's_sign": {"agree": 2, "disagree": 0}, "on_each_pair's_order": {"agree": 1, "disagree": 0}}, "HSE06-D3(BJ) against r²SCAN+rVV10": {"on_each_member's_sign": {"agree": 2, "disagree": 0}, "on_each_pair's_order": {"agree": 1, "disagree": 0}, "mean_difference": 0.13, "mean_absolute_difference_as_percent_of_the_mean_size": 9.8, "mean_absolute_difference_in_changes_between_members_as_percent_of_their_mean_size": 6.6}, "rev-vdW-DF2 against r²SCAN+rVV10": {"on_each_member's_sign": {"agree": 2, "disagree": 0}, "on_each_pair's_order": {"agree": 1, "disagree": 0}, "mean_difference": 0.145, "mean_absolute_difference_as_percent_of_the_mean_size": 10.9, "mean_absolute_difference_in_changes_between_members_as_percent_of_their_mean_size": 3.3}, "ωB97M-V against r²SCAN+rVV10": {"on_each_member's_sign": {"agree": 2, "disagree": 0}, "on_each_pair's_order": {"agree": 1, "disagree": 0}, "mean_difference": 0.055, "mean_absolute_difference_as_percent_of_the_mean_size": 4.2, "mean_absolute_difference_in_changes_between_members_as_percent_of_their_mean_size": 1.1}, "RPBE against r²SCAN+rVV10": {"on_each_member's_sign": {"agree": 2, "disagree": 0}, "on_each_pair's_order": {"agree": 1, "disagree": 0}, "mean_difference": -0.07, "mean_absolute_difference_as_percent_of_the_mean_size": 5.3, "mean_absolute_difference_in_changes_between_members_as_percent_of_their_mean_size": 8.8}}}]}